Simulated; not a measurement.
{"formula": "Hf2CuSi", "space_group": "P2_1/m", "property": "Bader charges", "method": {"name": "r²SCAN, with Bader's analysis of the density", "program": "our DFT code", "known_error": "In our tests on over 100 crystals, our DFT code's and VASP's mean charges of an element differed by 0.01 e in the median, and by about 0.3 e at most, in perchlorates, where our DFT code's match a calculation with all the electrons."}, "notes": ["A Bader charge is not an oxidation state: in a salt it's usually smaller, and in an alloy it also counts how the atoms share the space.", "Our own script averages the atoms' charges, and gives any maximum of the density on a bond between two like atoms of a non-metal or metalloid to those atoms.", "Electrons between the atoms, as in an electride, count as an atom's unless the density has a maximum there.", "The values leave out spin–orbit coupling."], "structure": {"cell": {"a": 5.283, "b": 3.677, "c": 7.568, "beta": 110.81}, "sites": [["Hf", "2e", 0.2076, 0.25, 0.4242], ["Hf", "2e", 0.2089, 0.25, 0.93], ["Cu", "2e", 0.6473, 0.25, 0.7878], ["Si", "2e", 0.6494, 0.25, 0.2886]], "relaxed_in": "r²SCAN", "starting_structure": "a calculated one from the Alexandria database"}, "values": {"mean_charges_e": {"Hf": 1.47, "Cu": -1.44, "Si": -1.51}, "mean_basin_volumes_Å3": {"Hf": 15.1, "Cu": 18.0, "Si": 20.6}}, "ground_state": {"method": "r²SCAN", "program": "our DFT code", "energy_above_hull_meV_per_atom": 55, "magnetic_order": "none"}, "run_times": {"this_property": ["Our DFT code, r²SCAN single point with Bader charges (8 atoms, 630 k-points): 17 s on 16 vCPUs (AMD EPYC)."]}}